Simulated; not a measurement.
{"film": "amorphous In–Ga–Zn oxide (In:Ga:Zn = 2:1:1)", "defect": "an oxygen vacancy", "method": "Plane-wave PAW DFT in VASP 6.6.1, with the potentials In_d, Ga_d_GW, Zn, O and H, at 450 eV, in a periodic amorphous cell of about 72 metal atoms, made self-consistent at the one k-point (¼, ¼, ¼). Each run begins with a rough one in PBEsol, which in a charged cell gives a BRMIX warning, as it starts from neutral atoms. Every run is a single point at a structure that r²SCAN relaxed in our DFT code, in a cell that a learned potential had quenched. A defect's structure is a minimum from a search about one site. It needn't be the lowest there, nor its charge the stable one. The cell has one defect for about 100 O, and a uniform background cancels any charge. Its O are matched to the perfect film's by the least movement, which also names any vacant site, and a distance from the defect is from the nearest of that site and its H. r²SCAN and LAK are meta-GGAs, and HSE06 is a screened hybrid. A shift is a core electron's binding energy, as XPS sees it, less its element's mean in the perfect cell. An initial-state shift has no hole, and is that of the depth of r²SCAN's 1s level, for the metals too. A shift with the hole comes from the cost in total energy of taking an electron from one atom's O 1s, In 3d, Ga 2p or Zn 2p shell and out of the cell, while the valence electrons relax, without spin, and the atoms and the other core electrons are held. That cost less the 1s level's depth is set against its mean over eight O, or two atoms of that metal, drawn at random from the perfect cell, and the difference is added to the initial-state shift. A defect's cell is aligned with the perfect one on the levels of the half of the atoms that lie furthest from the defect. The atoms described are any hydroxyl's O, the nearest metal to any H on metal and, where electrons are trapped, the nearby metal or pair of metals whose spheres gain most s electrons in r²SCAN. Beside an H, those must also match the metals that hold the electrons in our DFT code. If that leaves no O or no metal, the most changed one is added, which is that within 4 Å whose 1s level the defect moves most, up or down. In, Ga and Zn count as bonded to O within 2.65, 2.35 and 2.5 Å, and to H within 2.45, 2.2 and 2.25, and H to O within 1.3.", "film's_making": "The film is modelled by 8 cubic, periodic and stoichiometric cells of 171 atoms, with no surface and no hydrogen of their own. A learned potential cooled each from a melt, at 10 K/ps from 1,900 to 700 K, at no pressure. r²SCAN relaxed the cells to zero pressure, though a cube keeps a shear stress of about 1 GPa, and aged them: it put a vacancy (neutral, and +2) or a proton at each O, or a hydride beside each metal atom, relaxed, undid that and relaxed again, and kept any form that was over 0.04 eV lower with no O–O or metal–metal bond. A wider search can still find lower ones. A sputtered or ALD film isn't made so, and its structure may differ.", "known_errors": "An initial-state shift can have the wrong sign beside a defect: in our first 450 or so defects, r²SCAN's hole added 0.4 to 1.0 eV at a hydroxyl, and took 0.3 to 1.0 eV from a metal with trapped electrons, 0.2 ± 0.1 from a hydride's metal and 0.1 ± 0.2 from an O beside a vacancy. Beside a charged defect that was alone, with no free carriers, the shifts would be roughly 0.2 eV higher for each positive charge and lower for each negative one, which can be 100% of them, and that isn't added. The few drawn atoms leave the zero of the shifts with a hole unsure by about 0.04 eV, or 8% of a shift of 0.5 eV. In five defects' cells, a cutoff of 600 eV or four k-points moved r²SCAN's shifts by at most 0.01 eV, or 2% of their mean size. Between gases, such shifts were within about 5% of those of PySCF with all electrons, though each metal had only two or three gases. No larger cell was tried, and no second code has repeated a film.", "lab_check": "Against hydroxyls' measured O 1s shifts in eight crystalline hydroxides and oxyhydroxides, r²SCAN's were 14% (0.16 eV) off on average, mostly too small, which passes our bar of 25%. LAK's and HSE06's were 12% off. In amorphous InGaZnO₄, ZnGa₂O₄ and ZnAl₂O₄, seven separations of O 1s from a metal's line, less the same in that metal's own oxide, were 92% (0.23 eV) off in r²SCAN, which misses that bar, though the sources themselves scatter by 0.1 to 0.3 eV. The shifts of metal–metal bonds in GaSe and InSe had the right sign and were 33% too small, but are too few for a test. No shift at a vacancy or a hydride was checked.", "series": "XPS shifts: oxygen vacancies in amorphous In–Ga–Zn oxide (In:Ga:Zn = 2:1:1)", "cell": {"name": "cell 5, site 170", "atoms_with_no_defect": "In36 Ga18 Zn18 O99", "side_Å": 13.19, "film's_density_g/cm³": 6.1}, "charge": "0", "metals_about_the_vacant_site_in_the_perfect_film": "InGaZn", "atoms_within_4_Å_of_the_defect_or_described_below,_by_their_numbers_in_this_cell,_xyz_in_Å": "the vacant site: 0.00 0.00 0.00; Ga 53: 1.36 0.69 0.18; In 15: -1.01 0.62 -1.20; Zn 59: -0.86 0.28 1.75; O 151: -2.41 -0.39 0.25; O 126: 0.55 1.80 1.61; O 122: 0.23 -1.07 2.62; O 87: 2.57 -0.43 1.13; O 123: -0.62 -0.98 -2.62; O 133: -2.05 2.26 -0.07; O 107: 2.49 1.54 -1.05; O 143: 1.04 -2.91 0.47; Ga 52: 1.69 -1.92 1.83; O 140: 2.24 -1.17 -1.90; Zn 62: -0.69 3.28 0.95; Ga 40: 1.09 -0.94 -3.35; Ga 38: -3.00 -2.13 0.03; O 127: -2.31 1.04 2.74; O 79: -2.06 1.64 -2.85; In 20: 1.89 -3.18 -1.44; O 128: -1.96 -3.37 0.86", "atoms": [{"line": "O 1s of atom 151", "is": "the most changed O within 4 Å", "neighbours_(and_how_many_O_each_metal_has)": "Ga at 1.86 Å (4 O), In at 2.25 Å (4 O), Zn at 2.25 Å (4 O), In at 2.29 Å (6 O)", "from_the_defect_Å": 2.45, "in_the_perfect_film": "Ga at 1.83 Å (4 O), In at 2.13 Å (5 O), In at 2.16 Å (6 O)", "moved_from_there_Å": 0.6, "initial-state_shift_in_r²SCAN_eV": 0.4, "of_which_the_change_from_the_perfect_film_eV": 0.43, "shift_with_the_hole_eV": {"r²SCAN": 0.18, "LAK": 0.16, "HSE06": 0.15}}, {"line": "In 3d of atom 15", "is": "a metal with a share of the trapped electrons", "neighbours": "O at 2.17, 2.21, 2.25 and 2.26 Å; nearest metal Ga at 2.75 Å", "from_the_defect_Å": 1.69, "in_the_perfect_film": "O at 2.04, 2.11, 2.13, 2.15 and 2.19 Å; nearest metal Zn at 3.21 Å", "moved_from_there_Å": 0.45, "s_electrons_gained_in_r²SCAN": 0.11, "initial-state_shift_in_r²SCAN_eV": 0.58, "of_which_the_change_from_the_perfect_film_eV": 0.5, "shift_with_the_hole_eV": {"r²SCAN": 0.07, "LAK": 0.06, "HSE06": 0.05}}, {"line": "Ga 2p of atom 53", "is": "a metal with a share of the trapped electrons", "neighbours": "O at 1.87, 1.90 and 1.98 Å; nearest metal In at 2.75 Å", "from_the_defect_Å": 1.54, "in_the_perfect_film": "O at 1.81, 1.83, 1.86 and 1.92 Å; nearest metal Zn at 2.72 Å", "moved_from_there_Å": 0.33, "s_electrons_gained_in_r²SCAN": 0.07, "initial-state_shift_in_r²SCAN_eV": 0.6, "of_which_the_change_from_the_perfect_film_eV": 0.41, "shift_with_the_hole_eV": {"r²SCAN": 0.07, "LAK": 0.04, "HSE06": 0.09}}], "other_atoms_within_4_Å": {"columns": "the atom (and its neighbours), its distance from the defect in Å, its initial-state shift in r²SCAN, and the change in that from the perfect film, in eV", "rows": ["Zn 59 (4 O) 1.97 0.71 0.49", "O 126 (InGaZn2) 2.47 0.26 0.09", "O 122 (InGaZn) 2.84 0.33 0.13", "O 87 (InGa2) 2.84 0.33 -0.10", "O 123 (InGa2) 2.87 0.33 -0.03", "O 133 (In2Zn2) 3.06 0.27 -0.11", "O 107 (InGa2) 3.11 0.49 -0.15", "O 143 (In2Ga) 3.13 -0.58 -0.05", "Ga 52 (4 O) 3.15 0.23 -0.01", "O 140 (In2Ga) 3.16 -0.10 0.07", "Zn 62 (4 O) 3.48 -0.17 -0.03", "Ga 40 (4 O) 3.65 0.00 -0.01", "Ga 38 (4 O) 3.68 0.31 0.06", "O 127 (In2Zn2) 3.73 -0.05 -0.17", "O 79 (In2GaZn, was In2Ga) 3.88 0.27 0.03", "In 20 (5 O) 3.97 -0.17 0.04", "O 128 (In2Ga) 4.00 -0.30 -0.08"]}, "initial-state_shifts_in_r²SCAN_of_the_cell's_98_O": {"mean_change_from_the_perfect_film_of_the_12_within_4_Å_eV": 0.01, "greatest_eV": {"here": 0.77, "at_the_same_sites_in_the_perfect_film": 0.77}, "number_over_+0.8_eV": {"here": 0, "at_the_same_sites_in_the_perfect_film": 0}}, "mean_seconds_for_one_hole_on_16_vCPUs,_with_the_last_two_starting_from_r²SCAN's_orbitals": {"the start in PBEsol": 302, "r²SCAN": 513, "LAK": 670, "HSE06": 2823}, "run_times": ["r²SCAN ground state, with core levels and field gradients, in VASP, 2 runs (170 to 171 atoms): 594 to 950 s each on 16 vCPUs (AMD EPYC, Intel Xeon).", "single points with a core hole in r²SCAN, then LAK, then HSE06, in VASP, 3 runs (170 atoms): 4,001 to 4,833 s each on 16 vCPUs (AMD EPYC, Intel Xeon).", "LAK ground state, with core levels and field gradients, in VASP (170 atoms): 794 s on 16 vCPUs (Intel Xeon).", "HSE06 ground state, with core levels and field gradients, in VASP (170 atoms): 3,354 s on 16 vCPUs (AMD EPYC)."]}